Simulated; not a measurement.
{"material": "amorphous Si₇₈B₂₂ oxynitride with 16% N", "nominal_atomic_percent": {"B": 8.0, "N": 10.18, "O": 53.45, "Si": 28.36}, "how_its_cells_were_made": "The learned potential PET-MAD-S 1.6 cooled 6 melts of about 99 atoms (starting temperature 4000 to 4500 K) at 110 to 120 K/ps, with its pressure corrected to DFT's, to 45% of their starting temperature, and then to 300 K in a few ps. VASP, in r²SCAN+rVV10 without spin, then relaxed each glass's atoms and volume at 0 K. Springs kept the hot anions from pairing. So fast a quench leaves more disorder than a real glass has, and the composition may really crystallise or unmix.", "caution": "Some of these results are doubtful; see the notes after them.", "cell": "Number 1 of 6. One cell's values scatter about the glass's.", "atoms_in_the_cell": {"B": 8, "N": 10, "O": 53, "Si": 28}, "structure": {"method": "A learned potential's quench, last relaxed in r²SCAN+rVV10 by our DFT code.", "cubic_cell_side_angstrom": 11.118, "positions_angstrom": {"B": [[5.86, 9.88, 6.32], [9.12, 6.29, 4.15], [8.14, 2.27, 7.73], [4.06, 10.84, 9.9], [8.15, 9.84, 10.33], [10.19, 3.36, 6.73], [1.47, 1.12, 4.22], [9.12, 7.83, 0.83]], "N": [[6.02, 8.66, 6.95], [0.71, 2.35, 4.2], [9.04, 9.0, 0.06], [7.55, 1.45, 8.76], [7.25, 9.69, 9.22], [9.5, 2.51, 10.72], [8.59, 0.03, 10.76], [9.9, 3.58, 5.28], [9.53, 2.81, 7.87], [2.98, 10.32, 10.32]], "O": [[0.49, 3.66, 6.86], [3.16, 5.25, 5.93], [10.98, 9.09, 6.07], [0.67, 2.36, 0.87], [8.08, 6.27, 5.04], [10.1, 0.54, 1.59], [4.91, 5.43, 7.93], [9.09, 5.54, 3.0], [6.07, 11.09, 7.05], [2.77, 2.78, 10.5], [2.88, 0.98, 1.37], [8.73, 8.2, 7.51], [1.05, 8.35, 3.26], [10.22, 7.66, 1.66], [8.12, 6.9, 0.86], [0.19, 1.1, 9.22], [0.43, 10.02, 0.37], [6.7, 4.05, 4.62], [9.86, 10.6, 7.78], [9.79, 9.61, 3.28], [9.37, 1.0, 4.39], [9.72, 2.87, 2.49], [3.29, 7.31, 4.05], [6.78, 2.26, 0.05], [4.02, 4.91, 3.5], [5.16, 0.31, 9.51], [1.27, 11.09, 7.07], [4.5, 6.87, 10.1], [3.37, 6.05, 1.19], [7.49, 2.6, 6.6], [2.92, 3.69, 8.07], [5.07, 3.93, 1.26], [0.76, 11.11, 4.53], [6.88, 6.92, 8.91], [10.13, 7.18, 4.31], [2.05, 7.87, 10.84], [5.48, 10.1, 4.99], [2.35, 5.39, 9.99], [0.75, 9.52, 9.07], [2.4, 9.3, 5.37], [4.9, 3.27, 6.39], [6.1, 4.69, 10.1], [8.57, 9.97, 5.57], [7.65, 4.37, 1.11], [2.6, 3.6, 1.88], [6.6, 6.06, 2.88], [0.54, 3.67, 9.43], [2.8, 1.06, 3.93], [6.08, 1.57, 4.68], [5.04, 0.32, 2.7], [3.09, 9.76, 2.8], [5.43, 6.29, 5.21], [7.43, 10.78, 3.35]], "Si": [[3.99, 4.41, 7.1], [8.83, 10.61, 4.11], [3.93, 5.99, 4.68], [2.26, 2.39, 0.87], [2.5, 8.69, 3.86], [1.6, 9.41, 10.48], [1.09, 10.12, 5.79], [6.01, 0.12, 3.98], [6.26, 2.85, 5.6], [3.05, 6.6, 10.81], [2.14, 3.89, 9.48], [10.59, 8.2, 3.13], [7.17, 8.32, 8.1], [6.53, 0.05, 8.59], [6.69, 5.66, 4.46], [0.25, 10.87, 8.33], [10.24, 2.11, 1.13], [8.06, 1.6, 10.4], [10.02, 2.4, 4.01], [3.8, 4.67, 1.93], [3.44, 0.22, 2.67], [0.56, 3.65, 5.24], [9.51, 9.39, 6.75], [9.95, 10.44, 0.49], [6.37, 3.81, 0.32], [5.61, 6.01, 9.27], [10.52, 2.54, 9.32], [7.88, 5.71, 1.93]]}}, "density": {"method": "The volume that VASP's r²SCAN+rVV10 gave after the learned potential's quench.", "known_error": "It was 4% from the measured density (root mean square) in 45 oxide glasses and dense films.", "g_per_cm3": 2.25}, "thermal_conductivity": {"method": "Calculated by the harmonic theory of Allen and Feldman, in r²SCAN+rVV10 without spin, by our plane-wave PAW DFT code. That relaxed the cell's atoms again at its volume, to 0.003 eV/Å, and found its force constants by perturbation theory, at 500 eV and Γ. They were interpolated to 4×4×4 wavevectors. The long-ranged forces of the Born charges are left out in this cell, where the filled and empty levels at that k-point, which may be a defect's, lie within 0.5 eV, and the levels there are smeared by 0.05 eV. A mode's diffusivity sums its couplings to the others by the heat flux, and we gave that sum's delta function a Gaussian's standard deviation of 1.6 meV, which is four spacings of the lower half of the modes. The modes have Bose–Einstein statistics, and the structure is frozen at every temperature. Anharmonicity, the long free paths of sound waves, any electrons' heat and a film's interfaces are left out.", "known_error": "It usually reads low, and it failed its check on films. For about 55 bulk oxide glasses at room temperature, it gave a median 0.8 of the measured value, and 0.65 to 1.1 for eight in ten. About a quarter of those were measured as diffusivities, which we multiplied by our own heat capacities. For 19 oxide and nitride films the median was 0.8 too, but that range was 0.5 to 1.6, and it predicted the changes between one laboratory's films no better than assuming none. In–Zn and In–Ga–Zn oxides read 0.45 to 0.75, and no oxide of Hf or Zr could be checked. Other temperatures are nearly unchecked, and the cold values can be much lower still, as Si₃N₄'s was at 100 K.", "at_300_k_w_per_m_k": 0.839, "along_x_y_and_z_at_300_k_w_per_m_k": [0.915, 0.794, 0.809], "by_temperature_w_per_m_k": {"100 K": 0.409, "150 K": 0.574, "200 K": 0.691, "250 K": 0.776, "300 K": 0.839, "400 K": 0.924, "500 K": 0.976, "600 K": 1.01}}, "notes_on_the_results": {"caution": ["In this cell, as last relaxed in r²SCAN+rVV10 by our DFT code, boron has only two neighbours within 2 Å at 1 of 8 sites. The learned potential's fast quench often leaves such atoms, which a real glass needn't have. In r²SCAN+rVV10, cells with them typically have a harmonic mode at 1,800 to 2,100 cm⁻¹, which cells without them lack."]}, "run_times": ["r²SCAN+rVV10 relaxation, perturbation theory and Allen–Feldman sums in our DFT code (99 atoms): 522 s on 16 vCPUs (AMD EPYC)."]}